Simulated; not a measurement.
{"title": "Surface group's replacement, on hydroxylated β-Ga₂O₃(010), with 5.8 terminal OH and 5.8 bridging OH per nm²: tBuOH replaces a surface OH with OtBu, releasing H₂O", "sort": "surface group's replacement", "process": "Steps of this sort occur in a surface's treatment before or during atomic layer deposition. These molecules and this surface are one of many combinations that were calculated for comparison, and need not be a working process.", "equation": "OH* + tBuOH → OtBu* + H₂O", "notation": "A star marks what is bound to the surface.", "surface": "hydroxylated β-Ga₂O₃(010), with 5.8 terminal OH and 5.8 bridging OH per nm²", "molecules": ["tBuOH, tert-butanol", "H₂O, water"], "series": [{"series": "on several surfaces: tBuOH replaces a surface OH with OtBu, releasing H₂O", "what_changes": "the surface", "here": "hydroxylated β-Ga₂O₃(010), with 5.8 terminal OH and 5.8 bridging OH per nm²"}, {"series": "on hydroxylated β-Ga₂O₃(010), with 5.8 terminal OH and 5.8 bridging OH per nm²: HY replaces a surface OH with Y, releasing H₂O", "what_changes": "the molecule HY", "here": "tBuOH"}], "method": {"slab": "The slab was cut from the bulk crystal, with 6 planes, of which the lowest 2 are held. Water was split on it, at places that were sought with the learned potential PET-MAD and ranked in r²SCAN+rVV10. Its back has the same ending, which is held too. The cell has r²SCAN+rVV10's own lattice constants. For this record DFT relaxed all but the 64 held atoms of the slab's 168 (Ga₄₈H₃₂O₈₈), in a periodic cell of 11.59 by 12.21 Å at 104° (1.37 nm²) that is 27.5 Å high.", "dft": "Plane-wave PAW DFT in our DFT code, with a cutoff of 540 eV (around which the plane waves fade out), the Γ point alone, Gaussian smearing of 0.01 eV and a dipole correction. Each gas is one molecule in a box, at the same cutoff. Structures were converged on r²SCAN+rVV10's own forces, to 0.03 eV/Å unless a doubt says otherwise, by our optimiser, in which a learned potential only chooses the next point. Each energy is then a single point with a search for lower electronic states, magnetic ones included. The values in HSE06-D3(BJ), rev-vdW-DF2, RPBE and ωB97M-V are such single points on r²SCAN+rVV10's structures, and not those methods' own minima or saddles. RPBE has no dispersion term, so can put a state that dispersion binds, as it does a large adsorbed molecule, far too high.", "search": "Paths were searched with the potential PET-MAD (PET-MAD-S 1.6, learned from r²SCAN without spin), with D3(BJ) added. From 8 choices of reacting atoms it relaxed 224 poses with the bonds half made, tried to climb from 32 of them to saddles, and drove the bonds from 20 other starts, and found 41 paths, repeats included. The choices were of these sorts: in place of an OH bonded to one Ga, with the molecule's hydrogen going straight to the OH; in place of an OH bonded to one Ga, with the molecule's proton passed on by an OH bonded to one Ga; at a Ga atom bonded to five O, beside an OH bonded to one Ga, with the molecule's hydrogen going straight to the OH; in place of an OH bonded to one Ga, with the molecule's proton passed on by an OH bonded to two Ga. A second learned potential made 173 further searches for saddles and relaxed 200 poses of the adsorbed gas. The path that is given began as the second potential's proposal. 5 of the lowest paths were then tried in DFT. The record gives one that runs downhill from the gas if there is one, and otherwise the lowest, preferring those without side reactions. Each saddle has a negative curvature in DFT, and was followed down on both sides. A lower path, or another reaction altogether, may exist. Any barrier between the gas and the path's start wasn't searched for in DFT.", "zero_point_terms": "They are harmonic, from the vibrations of 11 atoms at and around the reacting bonds, with all the others held. Each is for r²SCAN+rVV10's own states, and needn't suit a method whose value is between others. None is given for a value whose free molecule isn't wholly among those atoms.", "warnings": "The optimiser's points go through the program's interface for dynamics, which can warn of a trajectory's energy whenever the search jumps to an unrelated structure. A real change of electronic state at a given structure shows against its single point, and is then listed as a doubt."}, "known_errors": ["This sort of step hasn't been checked against measurements. Where 17 of our saddles' energies from the gas were set against experiments, mostly for small molecules on silicon and metals, r²SCAN+rVV10 was off by 0.38 eV on average (70% of their mean size), and too low in 16. On the same structures the error was 0.30 eV (55%) in rev-vdW-DF2, 0.28 eV (51%) in RPBE.", "In 97 random steps of this kind, searched with one potential, a second search with twice the tries found a path more than 0.1 eV lower, or one with no barrier, in 16, where barriers averaged 0.9 eV. Three slower ones hadn't ended, and neither search can find a mechanism that wasn't among its routes.", "On our structures, mostly of non-metals, VASP's single points repeated 133 of r²SCAN+rVV10's barriers to 0.008 eV on average (1% of their mean size), and 159 reaction energies to 0.012 eV (1%). A finer k-mesh moved such values by under 0.01 eV on average (under 1%), and by 0.17 eV at most.", "Energies are electronic ones, extrapolated to no smearing, with no zero-point, thermal or entropy terms and no spin–orbit coupling. They hold for this slab and coverage, and the slab's size wasn't varied for this case."], "doubts": ["Some of these results are doubtful; see the notes after them."], "reacting_bonds": {"site_and_mechanism": "in place of an OH bonded to one Ga, with the molecule's hydrogen going straight to the OH", "bonds_to_form": ["H183–O155", "Ga127–O173"], "bonds_to_break": ["O173–H183"], "bonds_free_to_break_or_stay": ["Ga127–O155"]}, "outcome": "One saddle was found on the path. The path's largest rise is from the adsorbed complex to the products apart.", "values": [{"quantity": "barrier", "definition": "The energy of the saddle less that of the adsorbed complex. The path itself starts 0.10 eV above the latter, and no barrier between those two was calculated.", "eV": {"r²SCAN+rVV10": 0.9, "HSE06-D3(BJ)": 0.83, "rev-vdW-DF2": 0.82, "RPBE": 0.71, "ωB97M-V": 0.94}, "agreement": "The slab's 4 methods with dispersion span 0.12 eV, or 13% of r²SCAN+rVV10's value.", "zero_point_term_to_add_eV": {"r²SCAN+rVV10": -0.09}}, {"quantity": "saddle's energy from the gas", "definition": "The energy of the saddle less that of the reactants apart. It's negative where the saddle lies below the gas's level.", "eV": {"r²SCAN+rVV10": -0.21, "HSE06-D3(BJ)": -0.12, "rev-vdW-DF2": -0.06, "RPBE": 0.99, "ωB97M-V": -0.13}, "agreement": "The slab's 4 methods with dispersion agree on the sign, and span 0.15 eV, or 71% of r²SCAN+rVV10's value. RPBE, without dispersion, has the opposite sign to r²SCAN+rVV10."}, {"quantity": "reverse barrier", "definition": "The energy of the saddle less that of the path's end.", "eV": {"r²SCAN+rVV10": 0.75, "HSE06-D3(BJ)": 0.7, "rev-vdW-DF2": 0.71, "RPBE": 0.63, "ωB97M-V": 0.86}, "agreement": "The slab's 4 methods with dispersion span 0.16 eV, or 21% of r²SCAN+rVV10's value.", "zero_point_term_to_add_eV": {"r²SCAN+rVV10": -0.07}}, {"quantity": "largest rise", "definition": "Each method's own largest rise from one state to a later one, between the reactants and the products, among the states that it calculated. In r²SCAN+rVV10 it's from the adsorbed complex to the products apart.", "eV": {"r²SCAN+rVV10": 1.01, "HSE06-D3(BJ)": 0.86, "rev-vdW-DF2": 0.82, "RPBE": 0.99, "ωB97M-V": 0.94}, "agreement": "The slab's 4 methods with dispersion span 0.19 eV, or 19% of r²SCAN+rVV10's value.", "zero_point_term_to_add_eV": {"r²SCAN+rVV10": -0.11}}, {"quantity": "adsorption energy", "definition": "The energy of the adsorbed complex less that of the reactants apart. It's negative where the gas binds, before it reacts. Only places near the reacting sites were searched.", "eV": {"r²SCAN+rVV10": -1.11, "HSE06-D3(BJ)": -0.95, "rev-vdW-DF2": -0.88, "RPBE": 0.27, "ωB97M-V": -1.07}, "agreement": "The slab's 4 methods with dispersion agree on the sign, and span 0.23 eV, or 21% of r²SCAN+rVV10's value. RPBE, without dispersion, has the opposite sign to r²SCAN+rVV10."}, {"quantity": "reaction energy", "definition": "The energy of the products apart less that of the reactants apart. It's negative where the step releases energy. The surface after was relaxed from this path's end, and may not be in its lowest form.", "eV": {"r²SCAN+rVV10": -0.1, "HSE06-D3(BJ)": -0.09, "rev-vdW-DF2": -0.06, "RPBE": 0.54, "ωB97M-V": -0.15}, "agreement": "The slab's 4 methods with dispersion agree on the sign, and span 0.09 eV. RPBE, without dispersion, has the opposite sign to r²SCAN+rVV10."}, {"quantity": "reaction energy to the lowest product found", "definition": "The same equation's energy, to the lowest product of a separate search over sites and conformers, which a learned potential proposed and DFT relaxed. No path to that product was calculated. This case's series take this value. Its route or site, before it relaxed: in place of an OH bonded to one Ga, with the molecule's proton passed on by an OH bonded to two Ga. In it Ga127 is bonded to O173, O107, O129, O135 and O112; O135 is bonded to H183, Ga109 and Ga127; O173 is bonded to C170 and Ga127; H183 is bonded to O135.", "eV": {"r²SCAN+rVV10": -0.18, "HSE06-D3(BJ)": -0.18, "rev-vdW-DF2": -0.15, "RPBE": 0.46, "ωB97M-V": -0.21}, "agreement": "The slab's 4 methods with dispersion agree on the sign, and span 0.06 eV, or 33% of r²SCAN+rVV10's value. RPBE, without dispersion, has the opposite sign to r²SCAN+rVV10."}, {"quantity": "reaction energy before anything leaves", "definition": "The energy of the path's end less that of the reactants apart.", "eV": {"r²SCAN+rVV10": -0.97, "HSE06-D3(BJ)": -0.82, "rev-vdW-DF2": -0.77, "RPBE": 0.36, "ωB97M-V": -1.0}, "agreement": "The slab's 4 methods with dispersion agree on the sign, and span 0.23 eV, or 24% of r²SCAN+rVV10's value. RPBE, without dispersion, has the opposite sign to r²SCAN+rVV10."}, {"quantity": "desorption energy of what leaves", "definition": "The energy of the products apart less that of the path's end. It includes the surface's relaxation afterwards, and no barrier to it was searched for.", "eV": {"r²SCAN+rVV10": 0.87, "HSE06-D3(BJ)": 0.73, "rev-vdW-DF2": 0.72, "RPBE": 0.17, "ωB97M-V": 0.85}, "agreement": "The slab's 4 methods with dispersion agree on the sign, and span 0.15 eV, or 17% of r²SCAN+rVV10's value. RPBE, without dispersion, has the same sign as r²SCAN+rVV10.", "zero_point_term_to_add_eV": {"r²SCAN+rVV10": -0.09}}], "rate_constants": {"about": "log₁₀ of rates in s⁻¹ over one saddle at one site, by harmonic transition-state theory. Each takes its method's energies, and r²SCAN+rVV10's quantum vibrations of the atoms that the zero-point terms cover, with those under 50 cm⁻¹ raised to that. The spread is that of the methods with dispersion. It isn't the whole error, since tunnelling, other paths, anharmonic motion and the other atoms' entropy are left out. None is given where a barrier is too low for the theory, or from a molecule that the method binds by under 3kT. They haven't been checked against measurements, and aren't rates of growth or etching.", "tables": [{"of": "From the adsorbed complex over the saddle. The molecule can desorb instead, so this doesn't rank gases by how readily they react. The products lie above this saddle, so the whole step can be far slower.", "rates": [{"celsius": 100, "log10_per_second": {"r²SCAN+rVV10": 1.6, "HSE06-D3(BJ)": 2.5, "rev-vdW-DF2": 2.7, "RPBE": null, "ωB97M-V": 1.0}, "spread_in_decades": 1.7}, {"celsius": 200, "log10_per_second": {"r²SCAN+rVV10": 4.0, "HSE06-D3(BJ)": 4.7, "rev-vdW-DF2": 4.8, "RPBE": null, "ωB97M-V": 3.5}, "spread_in_decades": 1.3}, {"celsius": 300, "log10_per_second": {"r²SCAN+rVV10": 5.5, "HSE06-D3(BJ)": 6.0, "rev-vdW-DF2": 6.1, "RPBE": null, "ωB97M-V": 5.0}, "spread_in_decades": 1.1}, {"celsius": 400, "log10_per_second": {"r²SCAN+rVV10": 6.5, "HSE06-D3(BJ)": 7.0, "rev-vdW-DF2": 7.1, "RPBE": null, "ωB97M-V": 6.2}, "spread_in_decades": 0.9}]}, {"of": "Backwards from the path's end over the saddle. The molecule can desorb instead, so this doesn't rank gases by how readily they react.", "rates": [{"celsius": 100, "log10_per_second": {"r²SCAN+rVV10": 3.1, "HSE06-D3(BJ)": 3.8, "rev-vdW-DF2": 3.6, "RPBE": null, "ωB97M-V": 1.6}, "spread_in_decades": 2.2}, {"celsius": 200, "log10_per_second": {"r²SCAN+rVV10": 5.0, "HSE06-D3(BJ)": 5.6, "rev-vdW-DF2": 5.4, "RPBE": null, "ωB97M-V": 3.8}, "spread_in_decades": 1.8}, {"celsius": 300, "log10_per_second": {"r²SCAN+rVV10": 6.2, "HSE06-D3(BJ)": 6.7, "rev-vdW-DF2": 6.6, "RPBE": null, "ωB97M-V": 5.3}, "spread_in_decades": 1.4}, {"celsius": 400, "log10_per_second": {"r²SCAN+rVV10": 7.1, "HSE06-D3(BJ)": 7.5, "rev-vdW-DF2": 7.4, "RPBE": null, "ωB97M-V": 6.3}, "spread_in_decades": 1.2}]}]}, "states": {"about": "All of these are r²SCAN+rVV10's, unless a key names another method. An atom's number is its place in the cell, and a bonded neighbour is any atom within about 1.3 times the sum of the covalent radii, which at a saddle can be a mere contact. Energies count from the surface before the step, with any arriving gas far away. An imaginary wavenumber is from DFT's curvature along a direction that the optimiser's model gave, so its size is a lower limit. Stiff vibrations are the harmonic ones above 1300 cm⁻¹, of the atoms around the reacting bonds alone. A slab's gap and edges are those of the whole thin slab at its k-points, surface states and underside included, so they aren't the material's own. Where a molecule has no bound empty level, its LUMO is a state of its box. The dipole is the whole cell's, and is positive where its positive end is on top.", "in_order": [{"state": "the surface before the step", "is": "a minimum", "lengths_Å": {"Ga127–O155": 1.86}, "stiff_vibrations_per_cm": [3319, 3830], "bonded_neighbours_Å": {"Ga127": "O155 1.86, O129 1.88, O107 1.88, O135 1.94, O112 2.06", "O155": "H161 0.96, Ga127 1.86"}, "bader_charges_e": {"Ga127": 2.0, "O155": -1.25}, "gap_eV": {"r²SCAN+rVV10": 3.46, "HSE06-D3(BJ)": 4.69}, "band_edges_from_the_vacuum_eV": {"r²SCAN+rVV10": {"highest_filled": -6.92, "lowest_empty": -3.46}, "HSE06-D3(BJ)": {"highest_filled": -7.78, "lowest_empty": -3.09}}, "dipole_e_Å": -0.04}, {"state": "the arriving gas", "is": "a molecule of C₄H₁₀O", "lengths_Å": {"O173–H183": 0.96}, "stiff_vibrations_per_cm": [1331, 3797], "bonded_neighbours_Å": {"O173": "H183 0.96, C170 1.44", "H183": "O173 0.96"}, "bader_charges_e": {"O173": -1.11, "H183": 0.55}, "homo_lumo_gap_eV": {"r²SCAN+rVV10": 6.24, "HSE06-D3(BJ)": 6.82}}, {"state": "the adsorbed complex", "is": "a minimum off the path, the lowest that was found with the gas whole, which may lie at another site", "energy_eV": -1.11, "lengths_Å": {"O173–H183": 0.98, "O173–Ga126": 2.14, "H183–Ga126": 2.5}, "stiff_vibrations_per_cm": [1363, 2836, 3545, 3838], "bonded_neighbours_Å": {"Ga126": "O131 1.91, O154 1.92, O106 1.93, O138 1.97, O114 2.10, O173 2.14", "O173": "H183 0.98, C170 1.48, Ga126 2.14", "H183": "O173 0.98"}, "bader_charges_e": {"Ga126": 2.04, "O173": -1.16, "H183": 0.61, "sum over the atoms from the gas": 0.06}, "gap_eV": {"r²SCAN+rVV10": 3.51, "HSE06-D3(BJ)": 4.73}, "dipole_e_Å": 0.22, "other_bonds_since_the_reactants": "Ga126–O173 formed"}, {"state": "the path's start", "is": "a minimum", "energy_eV": -1.01, "lengths_Å": {"H183–O155": 3.25, "Ga127–O173": 2.16, "O173–H183": 0.97, "Ga127–O155": 1.88}}, {"state": "the saddle", "is": "a saddle", "energy_eV": -0.21, "lengths_Å": {"H183–O155": 1.11, "Ga127–O173": 1.95, "O173–H183": 1.31, "Ga127–O155": 2.23}, "angles_deg": {"O173–H183–O155": 145, "Ga127–O155–H183": 70, "H183–O173–Ga127": 79, "O155–Ga127–O173": 67}, "imaginary_wavenumber_per_cm": 282, "stiff_vibrations_per_cm": [1482, 1853, 3061, 3515], "bonded_neighbours_Å": {"Ga127": "O129 1.92, O135 1.94, O173 1.95, O107 1.96, O112 2.07, O155 2.23", "O155": "H161 0.98, H183 1.11, Ga127 2.23", "O173": "C170 1.43, Ga127 1.95", "H183": "O155 1.11"}, "bader_charges_e": {"Ga127": 2.03, "O155": -1.29, "O173": -1.23, "H183": 0.64}, "gap_eV": {"r²SCAN+rVV10": 2.93, "HSE06-D3(BJ)": 4.1}, "dipole_e_Å": -0.06}, {"state": "the path's end", "is": "a minimum", "energy_eV": -0.97, "lengths_Å": {"H183–O155": 1.0, "Ga127–O173": 1.87, "O173–H183": 1.77, "Ga127–O155": 4.06}, "stiff_vibrations_per_cm": [1648, 3085, 3201, 3842], "bonded_neighbours_Å": {"Ga127": "O173 1.87, O107 1.87, O129 1.91, O135 1.95, O112 2.12", "O155": "H161 0.96, H183 1.00", "O173": "C170 1.44, Ga127 1.87", "H183": "O155 1.00"}, "bader_charges_e": {"Ga127": 2.0, "O155": -1.24, "O173": -1.21, "H183": 0.65}, "gap_eV": {"r²SCAN+rVV10": 2.98, "HSE06-D3(BJ)": 4.15}, "dipole_e_Å": 0.08}, {"state": "the surface after the step", "is": "a minimum", "lengths_Å": {"Ga127–O173": 1.85}, "stiff_vibrations_per_cm": [3207], "bonded_neighbours_Å": {"Ga127": "O173 1.85, O107 1.88, O129 1.91, O135 1.96, O112 2.07", "O173": "C170 1.44, Ga127 1.85"}, "bader_charges_e": {"Ga127": 1.99, "O173": -1.22}, "gap_eV": {"r²SCAN+rVV10": 2.81, "HSE06-D3(BJ)": 3.98}, "band_edges_from_the_vacuum_eV": {"r²SCAN+rVV10": {"highest_filled": -6.33, "lowest_empty": -3.52}, "HSE06-D3(BJ)": {"highest_filled": -7.14, "lowest_empty": -3.16}}, "dipole_e_Å": -0.1}, {"state": "the leaving gas", "is": "a molecule of H₂O", "lengths_Å": {"H183–O155": 0.96}, "stiff_vibrations_per_cm": [1642, 3810, 3912], "bonded_neighbours_Å": {"O155": "H161 0.96, H183 0.96", "H183": "O155 0.96"}, "bader_charges_e": {"O155": -1.14, "H183": 0.57}, "homo_lumo_gap_eV": {"r²SCAN+rVV10": 7.22, "HSE06-D3(BJ)": 7.97}}]}, "structures": {"about": "Positions in Å of the reacting groups and the atoms that hold them, with the vacuum along +z. The slab is periodic in its plane, so two bonded atoms may be printed a cell apart. The minima and saddles are r²SCAN+rVV10's.", "the path's start": "O107 4.41 7.86 14.06; O112 7.02 7.96 14.18; Ga127 5.49 7.84 15.69; O129 5.80 9.75 15.58; O135 5.78 5.92 15.69; O155 4.03 7.69 16.87; H161 3.42 8.42 16.71; C169 8.12 8.01 19.38; C170 6.75 7.84 18.75; C171 5.76 8.84 19.34; C172 6.26 6.41 18.86; O173 6.89 8.13 17.30; H174 8.04 7.90 20.46; H175 8.53 9.00 19.16; H176 8.80 7.24 19.01; H177 5.64 8.66 20.41; H178 6.12 9.86 19.21; H179 4.79 8.73 18.85; H180 5.25 6.31 18.48; H181 6.93 5.74 18.32; H182 6.27 6.12 19.91; H183 6.94 9.10 17.20", "the saddle": "O107 4.44 7.84 14.11; O112 7.04 7.96 14.20; Ga127 5.61 7.86 15.68; O129 5.79 9.76 15.52; O135 5.76 5.92 15.69; O155 3.73 7.76 16.88; H161 3.21 8.57 16.71; C169 7.87 8.46 18.88; C170 6.60 7.62 18.78; C171 5.68 7.91 19.95; C172 6.92 6.13 18.72; O173 5.91 8.05 17.60; H174 8.47 8.17 19.74; H175 7.61 9.51 18.96; H176 8.46 8.31 17.98; H177 6.16 7.65 20.90; H178 5.42 8.97 19.98; H179 4.76 7.32 19.87; H180 6.00 5.55 18.64; H181 7.55 5.90 17.86; H182 7.45 5.81 19.62; H183 4.60 7.93 17.55", "the path's end": "O107 4.39 7.88 14.06; O112 7.03 7.95 14.19; Ga127 5.45 7.88 15.60; O129 5.85 9.75 15.56; O135 5.77 5.96 15.71; O155 1.72 7.70 17.18; H161 1.38 7.57 18.07; C169 6.56 8.33 18.35; C170 5.09 7.96 18.47; C171 4.37 8.97 19.35; C172 4.96 6.56 19.07; O173 4.45 7.99 17.18; H174 7.07 8.25 19.32; H175 6.67 9.35 17.98; H176 7.08 7.65 17.67; H177 4.79 8.99 20.35; H178 4.45 9.97 18.92; H179 3.31 8.72 19.44; H180 3.93 6.22 19.04; H181 5.56 5.84 18.52; H182 5.30 6.56 20.11; H183 2.69 7.92 17.24"}, "notes_on_the_results": {"doubts": ["In the adsorbed complex, from which the barrier counts, the gas is bonded to Ga126 and not to the reacting site. It binds there by 1.11 eV in r²SCAN+rVV10, so much of that value may be its release, and not the reaction's own barrier."]}, "run_times": ["search for the step's paths with the learned potential PET-MAD and D3(BJ) (183 atoms): 8,839 s on 16 vCPUs (AMD EPYC).", "first guesses at the step's saddles with the learned potential PET-MAD and D3(BJ) (183 atoms): 858 s on 16 vCPUs (AMD EPYC).", "searches for saddles and their ends with a learned potential, and not DFT, 3 runs (183 atoms): 29 to 434 s each on one shared H100.", "turning groups about their bonds, with no energies: 5 s on 4 vCPUs (AMD EPYC).", "relaxations with a learned potential, and not DFT, 2 runs (180 to 183 atoms): 27 to 40 s each on one shared H100.", "checks of the proposed structures with the learned potential PET-MAD and D3(BJ), 2 runs (183 atoms): 68 to 721 s each on 8 vCPUs (AMD EPYC, Intel Xeon).", "r²SCAN+rVV10 relaxation in our DFT code, with the learned potential PET-MAD choosing the steps, 11 runs (168 to 183 atoms): 39 to 336 s each on 16 vCPUs (AMD EPYC, Intel Xeon).", "r²SCAN+rVV10 single point in our DFT code, with a search for lower electronic states, 14 runs (168 to 183 atoms): 55 to 151 s each on 16 vCPUs (AMD EPYC, AMD EPYC 9755, Intel Xeon, Intel Xeon 6975P-C).", "r²SCAN+rVV10 relaxation of a molecule in our DFT code, with the learned potential PET-MAD choosing the steps, 2 runs (3 to 15 atoms): 31 to 56 s each on 8 vCPUs (AMD EPYC, Intel Xeon).", "r²SCAN+rVV10 single point of a molecule in our DFT code, with a search for lower electronic states, 2 runs (3 to 15 atoms): 30 to 56 s each on 8 vCPUs (AMD EPYC, AMD EPYC 9755).", "r²SCAN+rVV10 search for saddles and their ends in our DFT code, with the learned potential PET-MAD choosing the steps (183 atoms): 1,266 s on 16 vCPUs (AMD EPYC).", "search for the lowest product with the learned potential PET-MAD and D3(BJ) (183 atoms): 556 s on 16 vCPUs (AMD EPYC).", "rev-vdW-DF2 single point in our DFT code, with a search for lower electronic states, 2 runs (168 to 180 atoms): 60 to 589 s each on 16 vCPUs (AMD EPYC, Intel Xeon).", "RPBE single point in our DFT code, with a search for lower electronic states, 2 runs (168 to 180 atoms): 49 to 128 s each on 16 vCPUs (Intel Xeon).", "HSE06-D3(BJ) single point in our DFT code, with a search for lower electronic states (180 atoms): 18 s on one H100.", "ωB97M-V single point in our DFT code, with a search for lower electronic states (180 atoms): 33 s on one H100.", "rev-vdW-DF2 single point of a molecule in our DFT code, with a search for lower electronic states, 2 runs (3 to 15 atoms): 21 to 36 s each on 8 vCPUs (AMD EPYC, AMD EPYC 9755).", "RPBE single point of a molecule in our DFT code, with a search for lower electronic states, 2 runs (3 to 15 atoms): 10 to 15 s each on 8 vCPUs (AMD EPYC, AMD EPYC 9755).", "HSE06-D3(BJ) single point of a molecule in our DFT code, with a search for lower electronic states, 2 runs (3 to 15 atoms): 20 to 36 s each on 8 vCPUs (AMD EPYC, Intel Xeon).", "ωB97M-V single point of a molecule in our DFT code, with a search for lower electronic states, 2 runs (3 to 15 atoms): 75 to 98 s each on 8 vCPUs (AMD EPYC, AMD EPYC 9755).", "HSE06-D3(BJ) single point in our DFT code, with a search for lower electronic states (168 atoms): 18 s on one H200.", "ωB97M-V single point in our DFT code, with a search for lower electronic states (168 atoms): 33 s on one H200.", "rev-vdW-DF2 single points on 4 structures in our DFT code, with a search for lower electronic states (183 atoms): 284 s on 16 vCPUs (Intel Xeon).", "RPBE single points on 4 structures in our DFT code, with a search for lower electronic states (183 atoms): 358 s on 16 vCPUs (Intel Xeon).", "HSE06-D3(BJ) single points on 4 structures in our DFT code, with a search for lower electronic states (183 atoms): 65 s on one H100.", "ωB97M-V single points on 4 structures in our DFT code, with a search for lower electronic states (183 atoms): 163 s on one H100.", "r²SCAN+rVV10 force constants by finite differences in our DFT code, 5 runs (168 to 183 atoms): 444 to 1,424 s each on 16 vCPUs (AMD EPYC, Intel Xeon).", "r²SCAN+rVV10 force constants by finite differences in our DFT code, 2 runs (3 to 15 atoms): 68 to 79 s each on 8 vCPUs (AMD EPYC, Intel Xeon)."]}